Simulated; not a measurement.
{"formula": "ScTaP", "space_group": "Pnma", "property": "plasma frequency and Fermi velocity", "method": {"name": "r²SCAN", "program": "The DFT code and BoltzTraP2 26.3.1", "known_error": "In our tests on 28 metals, its plasma frequencies missed the measured ones by 13% in the median and were mostly too high, most of all in the magnets Fe and FeSn, at 1.7 and 2.6 times the measured."}, "notes": ["BoltzTraP2 interpolated the bands from 184 irreducible k-points. The sums over the Fermi surface are at 300 K, without spin–orbit coupling. The plasma frequency is Drude's, unscreened. All electrons are taken to have one mean free path λ, which isn't calculated. Correlations that make electrons heavier are left out."], "values": {"plasma_frequency_eV": 3.04, "rms_fermi_velocity_1e5_m_per_s": 3.94, "resistivity_times_mean_free_path_1e-16_ohm_m2": 21.5, "lowest_plasma_frequency_eV": 2.15, "highest_plasma_frequency_eV": 3.47, "resistivity_times_mean_free_path_along_best_axis_1e-16_ohm_m2": 15.1, "resistivity_times_mean_free_path_along_worst_axis_1e-16_ohm_m2": 46.2}, "structure": {"cell": {"a": 6.903, "b": 3.567, "c": 8.253}, "sites": [["Sc", "4c", 0.0354, 0.25, 0.1639], ["Ta", "4c", 0.135, 0.25, 0.5565], ["P", "4c", 0.2614, 0.25, 0.8557]], "relaxed_in": "r²SCAN", "starting_structure": "a calculated one from the Alexandria database"}, "ground_state": {"method": "r²SCAN", "program": "dft", "energy_above_hull_meV_per_atom": 47, "magnetic_order": "none"}, "notes_on_the_results": {"notes": ["The plasma frequency is 3.47 eV along b, 3.32 along c and 2.15 along a, with a root mean square of 3.04. On their own k-mesh, these sums have 0.39 states per eV and atom at the Fermi level.", "The resistivity times λ is 15.1 × 10⁻¹⁶ Ω m² along b, 19.3 along c and 46.2 along a, with a harmonic mean of 21.5."]}, "run_times": {"this_property": ["r²SCAN single point with band energies, 3 runs (12 atoms, 216 k-points): from 10 s (bands at 184 k-points) to 13 s (bands at 320 k-points) on 16 vCPUs (AMD EPYC), summing to 34 s.", "BoltzTraP2, band interpolation and Boltzmann transport, 2 runs (12 atoms, 5 bands): 3 s (75 irreducible k-points) and 3 s (184 irreducible k-points) on 4 vCPUs (AMD EPYC).", "Together these used 9.5 vCPU-minutes."]}}